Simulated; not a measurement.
{"formula": "Ba4SrAg5", "space_group": "P4/mmm", "property": "optical response and colour of a metal", "method": {"name": "r²SCAN", "program": "dft", "known_error": "In our tests on 21 metals, its reflectance near 633 nm missed the measured one by 4 percentage points in the median, but by 19 to 28 in copper, TiN and AuAl₂, and in an earlier test by 38 in VN."}, "notes": ["The spectrum is that of independent particles, without local fields or spin–orbit coupling. The free electrons' damping isn't calculated, but taken as 0.1 eV. The transitions between bands are smeared by 0.1 eV, and their lifetimes, which would smooth peaks and dips, are left out.", "A reflectance is a flat surface's at normal incidence, and the colour is that of its mirror reflection in daylight. They and ε are means over polarisations. The film is free-standing and has that mean ε, and the sunlight is AM1.5G. The sphere is far smaller than the wavelength, and a value for a range is a mean over photon energy. The dip is the lowest clear local minimum from 390 to 750 nm, and its place is only rough.", "r²SCAN puts the filled d bands of Ag too high, so any transitions from them begin too low, in a true metal by some tenths of an eV.", "The lowest plasmon is taken as the first energy at which ε₁ rises through zero with an ε₂ under 2, or under 5 if that zero is sharp. The strongest peak of energy loss can lie far higher."], "structure": {"cell": {"a": 4.046, "c": 20.213}, "sites": [["Ba", "2g", 0, 0, 0.1951], ["Ba", "2g", 0, 0, 0.3983], ["Sr", "1a", 0, 0, 0], ["Ag", "1d", 0.5, 0.5, 0.5], ["Ag", "2h", 0.5, 0.5, 0.0878], ["Ag", "2h", 0.5, 0.5, 0.297]], "relaxed_in": "r²SCAN", "starting_structure": "a calculated one from the Alexandria database"}, "values": {"unscreened_plasma_energy_of_free_electrons_eV": 4.17, "least_unscreened_plasma_energy_over_polarisations_eV": 4.01, "polarisation_of_plasmon_and_onset": "none, as they are those of the mean ε", "lowest_plasmon_eV": 6.74, "interband_onset_eV": null, "reflectance_percent": {"450 nm": 50, "550 nm": 37, "633 nm": 27, "650 nm": 26}, "permittivity_at_633_nm": {"ε1": 3.4, "ε2": 5.9}, "dip_in_reflectance": {"wavelength_nm": 650, "reflectance_percent": 26}, "interband_ε2": {"0.5 eV": 15, "0.75 eV": 4.9, "1 eV": 3.0, "1.25 eV": 3.9, "1.5 eV": 5.6, "2 eV": 6.0, "3 eV": 9.0, "5 eV": 4.1}, "colour_CIELAB": {"L*": 66, "a*": -3, "b*": -16, "C*": 16}, "sunlight_absorbed_by_an_opaque_piece_percent": 48, "daylight_through_a_10_nm_film_percent": 42, "width_of_hyperbolic_range_eV": 0.0, "absorption_of_a_small_sphere_in_water_um2_per_um3": {"400 to 700 nm": 20, "700 to 1350 nm": 18}, "mean_interband_ε2_from_800_to_2500_nm": 5.2}, "ground_state": {"method": "r²SCAN", "program": "dft", "energy_above_hull_meV_per_atom": 45, "magnetic_order": "none"}, "notes_on_the_results": {"notes": ["The free electrons' plasma energy is 4.17 eV (4.3 across c and 4.0 along c). The mean ε₁ first rises through zero at 1.70 eV, but with an ε₂ of 5.5 that is too damped to count as a plasmon. The lowest zero that is sharp, or has little loss, is the plasmon at 6.74 eV. By axis, the lowest plasmons are: 6.75 eV (a zero at 1.69 eV is too damped) across c and 4.50 eV (a zero at 1.71 eV is too damped) along c.", "Up to 8 eV, the mean ε₂ of the transitions between bands has local peaks of 14 at 2.7 eV, 4.1 at 5.1 eV and 2.1 at 7.2 eV. It is already over 1 at 0.3 eV, the lowest energy that is looked at, so no onset is given. A clear window, in which it stays under 1 just above the plasmon, is looked for only where the plasmon lies under 5 eV.", "Between 0.5 and 5 eV, a small sphere of it in water absorbs with its most prominent peak at 4.04 eV, where its cross-section for each volume is 91 μm² per μm³ and ε is −2.1 + 3.5i for the polarisation that absorbs most. The sphere's plasmon needs ε₁ near −3.5 and a small ε₂.", "From 7.16 eV to 7.27 eV, ε₁ is negative for one polarisation and positive for another. But to count as hyperbolic it has to be larger in size than ε₂ in both, and no such range is 0.05 eV wide. Within that stretch it comes nearest at 7.21 eV, where ε is 0.07 + 2.0i across c and −0.06 + 2.1i along c."]}, "run_times": {"this_property": ["r²SCAN single point with independent-particle optics (10 atoms, 256 k-points, 128-point k-mesh for the optics, 190 bands, k·p interpolation between the k-points): 2.1 min on 4 vCPUs (AMD EPYC)."]}}